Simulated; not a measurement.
{"formula": "NaSrNpCl6", "space_group": "P-31c", "property": "relaxed structure and formation energy", "method": {"name": "r²SCAN+U (U = 1 eV on Np)", "program": "dft", "known_error": "On 18 oxides and halides of Np and Pu in our tests, each left out of the fit of its elements' energies, it missed measured formation enthalpies by 0.04 eV per atom on average, but, partly against estimated enthalpies, it put some halides 0.05 to 0.27 too low."}, "notes": ["A learned potential took the relaxation's first steps, and DFT finished it. No distortion of lower symmetry was looked for, except any that an order of spins or orbitals brings, so the crystal may be unstable against one.", "The values with spin–orbit coupling rest on a further run, with no atom moved and the spins started along c. All the others leave it out.", "The hull is built from a list of measured and predicted phases of these elements, in the same method. Most of those were relaxed by a learned potential and then loosely by DFT, which in a few left the potential's cell as it was.", "The energies of the metals with a U, and of O₂, F₂ and Cl₂, each have a shift that is fitted to measured formation enthalpies.", "In our tests on halides, partly against estimated enthalpies, the method favoured trivalent Np too much, by up to 0.25 eV per atom, which bears on the energy above the hull.", "The formation energy is relative to bcc Na, fcc Sr (ferromagnetic in r²SCAN, unlike the real metal; the moments lower that metal by about 8 meV per Sr atom), Np's fitted energy and Cl₂'s fitted energy.", "Our list of phases has no other structure of this formula, so none was compared.", "The moments on neptunium are the spins alone, without the orbital moment, which opposes the spin and is usually as large or larger. The real moments on neptunium, and their order, may be quite different, or they may vanish.", "Neptunium has no stable isotope, so this crystal is radioactive.", "The formation energy isn't corrected for spin–orbit coupling.", "In our tests on NpO₂ and PuO₂, the gap in r²SCAN+U was 0.9 to 1.4 eV too narrow (against the measured gaps in McCleskey et al., J. Appl. Phys. 113, 013515, 2013).", "With spin–orbit coupling a gap in r²SCAN+U is usually too narrow, so it needn't be nearer the real one than the gap without.", "r²SCAN+U can choose the wrong magnetic order, or give one to a crystal that really has none."], "caution": "Some of these results are doubtful; see the notes after them.", "structure": {"cell": {"a": 7.316, "c": 11.871}, "sites": [["Na", "2b", 0, 0, 0], ["Sr", "2c", "1/3", "2/3", 0.25], ["Np", "2d", "2/3", "1/3", 0.25], ["Cl", "12i", 0.0137, 0.3457, 0.6266]], "relaxed_in": "r²SCAN+U (U = 1 eV on Np)", "before_relaxation": {"source": "a calculated one from the Alexandria database", "space_group": "P-31c", "cell": {"a": 7.317, "c": 12.258}, "sites": [["Na", "2b", 0, 0, 0], ["Sr", "2c", "1/3", "2/3", 0.25], ["Np", "2d", "2/3", "1/3", 0.25], ["Cl", "12i", 0.0178, 0.3524, 0.6282]]}}, "values": {"formation_energy_eV_per_atom": -2.43, "energy_above_hull_meV_per_atom": 73, "band_gap_eV": 2.91, "gap_is_direct": false, "least_direct_gap_eV": 2.93, "density_g_per_cm3": 3.38, "volume_Å3_per_atom": 30.57, "magnetic_order": "ferromagnetic", "kind_of_order_is_decided_in_this_method": false, "net_moment_μB_per_formula_unit": 4.0, "band_gap_with_spin_orbit_eV": 2.75, "dimensions_of_bonding": 3, "is_polar": false, "nearest_neighbours_Å": {"Np–Cl": 2.76, "Sr–Cl": 2.89, "Na–Cl": 2.9}, "neighbours": {"Na": "6 Cl at 2.90 Å [NaCl₆ octahedron, angles 84 to 96°]", "Sr": "6 Cl at 2.89 Å [SrCl₆ octahedron, angles 81 to 97°]", "Np": "6 Cl at 2.76 Å [NpCl₆ octahedron, angles 85 to 94°]", "Cl": "1 Np at 2.76 Å, 1 Sr at 2.89 Å and 1 Na at 2.90 Å"}, "lowest_mixture_of_other_formulas": [{"formula": "NpCl3", "space_group": "P6_3/m", "share_of_atoms": 0.444, "formation_energy_eV_per_atom": -2.461, "structure_is_from": "the Materials Project"}, {"formula": "SrCl2", "space_group": "Fm-3m", "share_of_atoms": 0.333, "formation_energy_eV_per_atom": -2.837, "structure_is_from": "the Materials Project"}, {"formula": "NaCl", "space_group": "Fm-3m", "share_of_atoms": 0.222, "formation_energy_eV_per_atom": -2.086, "structure_is_from": "the Materials Project"}], "energy_above_that_mixture_meV_per_atom": 73}, "notes_on_the_results": {"notes": ["Through its 6 Cl, Na shares corners with 6 Sr and 6 Np. Through its 6 Cl, Sr shares edges with 3 Np, and corners with 6 Na. Through its 6 Cl, Np shares edges with 3 Sr, and corners with 6 Na.", "The magnetic order is undecided, since the lowest states are too close to rank with confidence. The spins lie 7.3 Å or more apart and hardly couple, so they would be paramagnetic at all but the lowest temperatures.", "Occupations of the f shells' natural orbitals, out of 1 for each spin, with U = 1 eV on Np: Np, majority 1.00 × 2, 0.99 × 2, 0.05, 0.02 × 2 and minority 0.04, 0.03 × 2, 0.01 × 3, 0.00. These 5f orbitals are found without spin–orbit coupling, which would mix them, so the real states are combinations of them.", "The electrons with a U may settle in several states, and this is the lowest that a search found in this cell.", "The band gap is indirect, from Γ to M. Both edges of the gap belong to the majority spin. The least direct gap within one spin lies at Γ."]}, "run_times": {"relaxation_and_ground_state": ["The learned potential PET-OMat, first guess at the structure, which DFT may not use (18 atoms): 13 s on 4 vCPUs (AMD EPYC).", "r²SCAN+U single point, 6 runs (18 atoms, spin-polarised): from 12 s (12 k-points, light settings) to 29 s (32 k-points) on 4 vCPUs (AMD EPYC), summing to 2.2 min.", "r²SCAN+U single point, 6 runs (spin-polarised): from 17 s to 27 s (both of those: 36 atoms, 16 k-points, light settings) on 16 vCPUs (AMD EPYC), summing to 2.4 min.", "r²SCAN+U search for the lowest filling of the orbitals, 2 runs (18 atoms, 2×2×2 k-mesh, spin-polarised, light settings): 11 to 16 s each on 4 vCPUs (AMD EPYC).", "r²SCAN+U relaxation (18 atoms, 32 k-points, spin-polarised, 6 steps): 46 s on 16 vCPUs (AMD EPYC).", "r²SCAN+U single point with band energies, 3 runs (18 atoms, spin-polarised): from 14 s (18 k-points, bands at 13 k-points) to 21 s (81 k-points, bands at 26 k-points) on 16 vCPUs (AMD EPYC), summing to 54 s.", "r²SCAN+U+SOC single point with band energies, 2 runs (18 atoms, 18 k-points): 68 s (bands at 13 k-points) and 6.5 min (with a search for the band edges over many further k-points) on 16 vCPUs (AMD EPYC).", "Together these used 3.3 vCPU-hours."]}}